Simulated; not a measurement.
{"formula": "Sc2CoAgC", "space_group": "P4/mmm", "property": "a calculation that gave no result", "of": {"calculation": "a metal's optical spectrum", "settings": {"wavelength": 633, "thickness": 10, "windows": true}}, "method": {"name": "a metal's optical spectrum, for the crystal as relaxed in r²SCAN", "program": "dft"}, "notes": ["The remaining notes are on the crystal's structure and ground state.", "r²SCAN puts the magnetic metals Cr, Fe and Co too low in energy beside many of their compounds, so one that has been made can seem unstable, most of all where that element is among its competing phases.", "r²SCAN can give a metal moments that are too large, or that the real one lacks, and can choose the wrong order."], "structure": {"cell": {"a": 4.618, "c": 3.61}, "sites": [["Sc", "2e", 0, 0.5, 0.5], ["Co", "1a", 0, 0, 0], ["Ag", "1c", 0.5, 0.5, 0], ["C", "1b", 0, 0, 0.5]], "relaxed_in": "r²SCAN", "starting_structure": "a calculated one from the Open Quantum Materials Database"}, "ground_state": {"method": "r²SCAN", "program": "dft", "energy_above_hull_meV_per_atom": 16, "magnetic_order": "antiferromagnetic"}, "notes_on_the_results": {"notes": ["The electrons settled in another state when the spectrum was calculated."]}, "run_times": {"this_calculation": ["r²SCAN single point with independent-particle optics (10 atoms, 576 k-points, 77 empty bands, spin-polarised): 37 min on 4 vCPUs (AMD EPYC)."]}}